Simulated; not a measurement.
{"formula": "La2MnRh4As3", "space_group": "P-4m2", "property": "Bader charges", "method": {"name": "r²SCAN, with Bader's analysis of the density", "program": "our DFT code", "known_error": "In our tests on over 100 crystals, our DFT code's and VASP's mean charges of an element differed by 0.01 e in the median, and by about 0.3 e at most, in perchlorates, where our DFT code's match a calculation with all the electrons."}, "notes": ["Sites are numbered by element in the order of the structure's list, and are given only where an element's atoms differ by 0.05 e or more.", "A Bader charge is not an oxidation state: in a salt it's usually smaller, and in an alloy it also counts how the atoms share the space.", "Our own script averages the atoms' charges, and gives any maximum of the density on a bond between two like atoms of a non-metal or metalloid to those atoms.", "Electrons between the atoms, as in an electride, count as an atom's unless the density has a maximum there.", "The remaining notes are on the crystal's structure and ground state.", "r²SCAN can give a metal moments that are too large, or that the real one lacks, and can choose the wrong order."], "structure": {"cell": {"a": 4.231, "c": 10.294}, "sites": [["La", "2g", 0, 0.5, 0.2499], ["Mn", "1a", 0, 0, 0], ["Rh", "1c", 0.5, 0.5, 0.5], ["Rh", "1d", 0, 0, 0.5], ["Rh", "2g", 0, 0.5, 0.8724], ["As", "1b", 0.5, 0.5, 0], ["As", "2g", 0, 0.5, 0.635]], "relaxed_in": "r²SCAN", "starting_structure": "a calculated one from the Alexandria database"}, "values": {"mean_charges_e": {"La": 1.57, "Mn": 0.67, "Rh": -0.64, "As": -0.42}, "charges_of_unlike_sites_e": {"Rh1": -0.38, "Rh2": -0.38, "Rh3": -0.9, "As1": -0.47, "As2": -0.39}, "mean_basin_volumes_Å3": {"La": 20.6, "Mn": 12.5, "Rh": 19.1, "As": 18.2}}, "ground_state": {"method": "r²SCAN", "program": "our DFT code", "energy_above_hull_meV_per_atom": 31, "magnetic_order": "antiferromagnetic"}, "run_times": {"this_property": ["Our DFT code, r²SCAN single point with Bader charges (20 atoms, 288 k-points, spin-polarised): 3.0 min on 16 vCPUs (AMD EPYC)."]}}